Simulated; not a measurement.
{"property": "XPS core-level shifts at a defect", "host": "Hf₀.₅Zr₀.₅O₂ in hafnia's polar orthorhombic form, with Hf and Zr in alternate (001) planes", "formula": "HfZrO4", "space_group": "Pc", "defect": "N on a site of O next to Ta on a site of Hf", "symbol": "N_O–Ta_Hf(0)", "charge": 0, "series": ["Core-level shifts of Ta in Hf₀.₅Zr₀.₅O₂ in hafnia's polar orthorhombic form, with Hf and Zr in alternate (001) planes", "Core-level shifts of N in Hf₀.₅Zr₀.₅O₂ in hafnia's polar orthorhombic form, with Hf and Zr in alternate (001) planes", "Core-level shifts of the host's atoms around a guest on a site of O next to Ta on a site of Hf in Hf₀.₅Zr₀.₅O₂ in hafnia's polar orthorhombic form, with Hf and Zr in alternate (001) planes"], "method": "Every value is calculated by DFT, and not measured, in the plane-wave PAW program VASP 6.6.1. The cell has 144 sites, on a lattice from r²SCAN in our DFT code, with one mean-value k-point, a cutoff of 410 eV and the PAW files Hf_sv_GW, N, O, Ta_pv and Zr_sv. The start is the lowest state of this charge in an earlier search of many sites, shapes and spins, in r²SCAN and HSE06. Its relaxation is in the meta-GGA r²SCAN, as a closed shell. That state's bonds, charges and core levels are used to choose at most three atoms, within 5.5 Å of the defect. On that structure, r²SCAN, the screened hybrid HSE06 and the GGA PBEsol give each one's binding energy as the difference of two total energies (ΔSCF), without and with a whole core hole. Its electron leaves the cell, the valence electrons relax, and the atoms and the other core electrons are held. The hole has no spin, and there is no spin–orbit coupling. Such an energy holds a constant of the PAW file, so only its shift is given, from a reference in the same supercell. Our own code aligns each cell with the perfect one by its far atoms' core levels, and takes out the potential of a charged defect's images, as Kumagai and Oba's point charges (Phys. Rev. B 89, 195205) in the crystal's calculated static permittivity. Bader charges are from critic2, with the smooth valence density summed in the whole density's basins, so they can differ from all-electron ones. The warm-ups start from neutral atoms' density, which in a charged cell draws a harmless warning from VASP's mixer (BRMIX).", "definitions": "A positive shift is to a higher binding energy. It's that between two peaks of one sample, with one Fermi level, in the limit of few defects. A defect that moves the Fermi level also moves all the peaks together, which isn't counted. A charged defect's own potential is counted, with no screening by free carriers or by a nearby defect of the other sign. The initial-state part is from the Kohn–Sham core level in the ground state, and the screening part is the rest, which is negative where the electrons screen the hole better than at the reference. The final state is the one that an SCF with a closed shell reached, and there are no satellites, widths or intensities. Few atoms lie beside a dilute defect, so a shift doesn't show that its peak could be seen. A small v is a vacancy.", "lab_check": "This method missed its lab check, whose mark was a mean miss of 25%. On 36 shifts of a host's atom with one or two known bonds changed, r²SCAN's mean miss was 0.63 eV, or 56% of the measured shifts' mean size (59% in HSE06 and 52% in PBEsol). Of the 34 that were measured at 0.3 eV or more, it gave 33 the right sign and 1 almost no shift, but it gave the smaller shift of Si–H in silicon the wrong sign. All are lines of O, C, Si, Ge or As, so no metal's line was checked, and none was measured at a lone defect in a bulk crystal. They are of the same bond at a surface, at an interface or in a film, where its strain, screening and charge differ. Our shift was too large in 13 of the 14 where our defect was charged (mostly O–H), and too small in 15 of the 22 where it was neutral. On 6 shifts between two forms of a guest, mostly in heavily doped or implanted samples, r²SCAN's mean miss was 2.55 eV (89%), with every sign right. Most of that miss is from two shifts in SiO₂ between forms of opposite charge, which it made about 2.5 times too large.", "known_error": "In our tests in r²SCAN, a cell about twice as large moved 35 shifts at 16 charged defects by a mean 0.02 eV (1.5% of their mean size) and at most 0.08, and 12 shifts at 6 neutral ones by a mean 0.04 eV (6%) and at most 0.15, at a deep defect in silicon. A cutoff of 600 eV with harder PAW files for the light elements moved 20 shifts by a mean 0.01 eV (0.7%). Like atoms' core levels in the perfect cells differ by up to 0.04 eV, and mostly by under 0.01, so a shift of under 0.1 eV means little. Searching 61 defects again, with three times the random moves, found a lower state at 7 of their 183 stable charges (4%).", "notes": ["In our test on one pair of gas molecules, the frozen core of this PAW file for Ta made the Ta 4f shift 16% larger than all-electron ΔSCF's in PySCF."], "lines": [{"line": "Ta 4f", "atom": "Ta1", "which": "the defect's own Ta", "neighbours_in_r²SCAN": "1 N at 1.97 Å and 6 O at 1.98 to 2.22 Å", "Bader_charge_in_r²SCAN_e": 2.85, "against": "the line of Ta_Hf(+1) in the same crystal", "shift_eV": {"r²SCAN": -0.81, "HSE06": -0.86, "PBEsol": -0.75}, "agreement_between_methods": "The three methods agree on the sign. They span 0.11 eV, or 14% of their mean size.", "parts_in_r²SCAN_eV": {"initial_state": -0.69, "screening": -0.12}, "alignment_and_images_included_in_r²SCAN_eV": -0.14, "reference_sites_in_r²SCAN": [{"neighbours": "7 O at 1.93 to 2.21 Å", "Bader_charge_e": 2.94}]}, {"line": "N 1s", "atom": "N2", "which": "the defect's own N", "neighbours_in_r²SCAN": "1 Ta at 1.97 Å, 2 Zr at 2.12 to 2.23 Å, 1 Hf at 2.25 Å and 2 O at 2.50 to 2.51 Å", "Bader_charge_in_r²SCAN_e": -1.59, "against": "the line of N_O(-1) in the same crystal", "shift_eV": {"r²SCAN": 0.55, "HSE06": 0.58, "PBEsol": 0.52}, "agreement_between_methods": "The three methods agree on the sign. They span 0.06 eV, or 11% of their mean size.", "parts_in_r²SCAN_eV": {"initial_state": 0.6, "screening": -0.05}, "alignment_and_images_included_in_r²SCAN_eV": 0.08, "reference_sites_in_r²SCAN": [{"neighbours": "2 Hf at 2.09 to 2.18 Å, 2 Zr at 2.10 to 2.17 Å and 4 O at 2.57 to 2.69 Å", "Bader_charge_e": -1.66}]}, {"line": "Zr 3d", "atom": "Zr7", "which": "the Zr whose bonds the defect changes most, or one of several such, which is on or near a site of its own, 2.1 Å from the nearest part of the defect", "neighbours_in_r²SCAN": "6 O at 2.05 to 2.28 Å and 1 N at 2.12 Å", "Bader_charge_in_r²SCAN_e": 2.63, "against": "the line of Zr in the perfect crystal", "shift_eV": {"r²SCAN": -0.4, "HSE06": -0.42, "PBEsol": -0.36}, "agreement_between_methods": "The three methods agree on the sign. They span 0.06 eV, or 15% of their mean size.", "parts_in_r²SCAN_eV": {"initial_state": -0.28, "screening": -0.12}, "alignment_and_images_included_in_r²SCAN_eV": -0.05, "reference_sites_in_r²SCAN": [{"neighbours": "7 O at 2.04 to 2.26 Å", "Bader_charge_e": 2.67}]}], "structure_in_r²SCAN": {"shape": "One Ta lies on a 7-fold site of Hf, with 1 N at 1.97 Å and 6 O at 1.98 to 2.22 Å. One N lies on a 4-fold site of O, with 1 Ta at 1.97 Å, 2 Zr at 2.12 to 2.23 Å, 1 Hf at 2.25 Å and 5 O at 2.50 to 2.72 Å. Those two atoms are 1.97 Å apart. The site of O that holds N is of kind 2 of 4, which has 2 Hf at 2.13 to 2.25 Å and 2 Zr at 2.13 to 2.26 Å in the perfect crystal.", "largest_force_eV_per_Å": 0.02, "triplet_above_the_closed_shell_at_this_structure_and_k_point_eV": 4.09, "nearest_and_most_shifted_atoms": {"columns": "atom, x, y and z (Å from the defect's middle), Bader charge (e), and initial-state shift (eV; Hf 4f, N 1s, O 1s, Ta 4f and Zr 3d) from its own site in the perfect crystal, or for one of the defect's own atoms from its reference", "rows": ["Ta1 -0.484 0.627 0.589 +2.85 -0.69", "N2 0.484 -0.627 -0.588 -1.59 +0.60", "O3 -1.393 2.248 -0.088 -1.29 +0.34", "O4 -1.832 -0.295 1.851 -1.31 +0.22", "O5 1.179 1.716 -0.048 -1.30 +0.17", "O6 -0.010 1.653 2.365 -1.30 +0.14", "Zr7 -0.822 -1.666 -1.892 +2.63 -0.28", "O8 0.733 -0.670 1.912 -1.32 +0.12", "O9 -2.115 -0.296 -0.603 -1.32 +0.10", "Zr10 1.765 0.651 -1.894 +2.64 -0.12", "Hf11 2.097 -1.654 0.603 +2.63 -0.12", "O12 0.742 -0.692 -3.208 -1.34 +0.00", "O13 3.187 -0.301 -0.636 -1.34 +0.00", "O14 1.209 -3.361 -0.094 -1.32 -0.02", "O15 -1.448 -2.722 -0.094 -1.32 -0.06", "O16 0.018 1.689 -2.680 -1.32 -0.03"]}, "references": {"N_O(-1)": "One N lies on a 4-fold site of O, with 2 Hf at 2.09 to 2.18 Å, 2 Zr at 2.10 to 2.17 Å and 4 O at 2.57 to 2.69 Å. The site of O that holds N is of kind 1 of 4, which has 2 Hf at 2.12 to 2.24 Å and 2 Zr at 2.15 to 2.26 Å in the perfect crystal.", "Ta_Hf(+1)": "One Ta lies on a 7-fold site of Hf, with 7 O at 1.93 to 2.21 Å."}, "primitive_cell_Å": ["0.0000 5.0511 0.0000", "-0.0077 0.0000 5.0781", "5.2654 0.0000 -0.0080"], "supercell_matrix": [[-2, 1, -1], [1, -2, -1], [-1, -2, 1]], "nearest_image_Å": 12.5}, "run_times": ["r²SCAN relaxation in VASP, with core levels and a triplet's single point, 3 runs (144 atoms): 636 to 1,362 s each on 16 vCPUs (AMD EPYC, Intel Xeon).", "r²SCAN relaxation of the perfect cell in VASP, with core levels (144 atoms): 748 s on 16 vCPUs (AMD EPYC).", "r²SCAN single point in VASP, and its Bader charges in critic2, 4 runs (144 atoms): 222 to 354 s each on 16 vCPUs (AMD EPYC, Intel Xeon).", "r²SCAN single points without a core hole and with each, in VASP, from a semilocal warm-up, 5 runs (144 atoms): 450 to 1,071 s each on 16 vCPUs (AMD EPYC, Intel Xeon).", "HSE06 single point without a core hole, in VASP, from a semilocal warm-up, 4 runs (144 atoms): 1,276 to 1,847 s each on 16 vCPUs (AMD EPYC, Intel Xeon).", "HSE06 single point with a core hole, in VASP, from a semilocal warm-up, 10 runs (144 atoms): 953 to 1,762 s each on 16 vCPUs (AMD EPYC, Intel Xeon).", "PBEsol single points without a core hole and with each, in VASP, from a semilocal warm-up, 5 runs (144 atoms): 316 to 893 s each on 16 vCPUs (AMD EPYC, Intel Xeon).", "PBEsol single point without a core hole, in VASP, from a semilocal warm-up (144 atoms): 122 s on 16 vCPUs (AMD EPYC)."]}